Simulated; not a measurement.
{"formula": "Fe4Al13", "space_group": "C2/m", "property": "relaxed structure and ground state", "method": {"name": "r²SCANh", "program": "dft", "in_general": "The crystal is relaxed with density functional theory in a plane-wave PAW code, using r²SCANh, a hybrid of r²SCAN with a tenth of exact exchange, with spin. DFT starts from a learned potential's guess (PET-MAD or PET-OMat) where that lies near the starting structure, and from the starting structure too where the guess goes far. A few collinear magnetic orders are tried wherever a moment survives, and the relaxation keeps the starting symmetry unless such an order lowers it. All this is at 0 K, for perfectly ordered crystals, without zero-point energy, spin–orbit coupling, a Hubbard U or long-range dispersion forces. Here r²SCAN relaxes each crystal first and searches its magnetic orders. r²SCANh then relaxes it again on a coarser k-mesh, and its energy is corrected to the usual mesh by the change that r²SCAN shows between the two. That leaves an error of about 2 meV per atom in an insulator, and up to 20 in a metal. Where both functionals give a crystal no moments and a gap of over 0.15 eV, and r²SCAN shows that the coarser mesh displaces its structure, that is corrected in the same way.", "caveats": ["In a magnetic alloy or element, r²SCANh has several states of the d orbitals, and one of lower symmetry may lie below this one. In our tests in HSE06 one did in four of eight such metals, by 0.04 to 0.21 eV per atom."]}, "notes": ["r²SCANh began from r²SCAN's result, and ran on a coarser k-mesh. Its energy is corrected to the usual mesh by the change that r²SCAN shows between the two, which in a metal leaves it uncertain by 5 to 20 meV per atom."], "structure": {"cell": {"a": 15.347, "b": 8.075, "c": 12.386, "beta": 107.8}, "sites": [["Fe", "4i", 0.0961, 0, 0.5158], ["Fe", "4i", 0.0961, 0, 0.8755], ["Fe", "4i", 0.4086, 0, 0.5137], ["Fe", "4i", 0.4159, 0, 0.119], ["Fe", "8j", 0.1799, 0.2934, 0.2228], ["Al", "2a", 0, 0, 0], ["Al", "4h", 0, 0.2523, 0.5], ["Al", "4i", 0.0202, 0, 0.6709], ["Al", "4i", 0.172, 0, 0.2186], ["Al", "4i", 0.1955, 0, 0.7285], ["Al", "4i", 0.2589, 0, 0.5428], ["Al", "4i", 0.2622, 0, 0.9631], ["Al", "4i", 0.4153, 0, 0.7139], ["Al", "4i", 0.425, 0, 0.9198], ["Al", "4i", 0.4337, 0, 0.3282], ["Al", "8j", 0.009, 0.2314, 0.1688], ["Al", "8j", 0.1323, 0.2143, 0.3909], ["Al", "8j", 0.1387, 0.2153, 0.0235], ["Al", "8j", 0.1783, 0.2794, 0.8346], ["Al", "8j", 0.1847, 0.2837, 0.6123]], "relaxed_in": "r²SCANh", "starting_structure": "a calculated one from the Materials Project", "before_relaxation": {"space_group": "C2/m", "cell": {"a": 15.302, "b": 7.987, "c": 12.301, "beta": 107.75}, "sites": [["Fe", "4i", 0.0967, 0, 0.5145], ["Fe", "4i", 0.0979, 0, 0.8763], ["Fe", "4i", 0.4092, 0, 0.5121], ["Fe", "4i", 0.4154, 0, 0.118], ["Fe", "8j", 0.1806, 0.2944, 0.2231], ["Al", "2a", 0, 0, 0], ["Al", "4h", 0, 0.251, 0.5], ["Al", "4i", 0.0206, 0, 0.6709], ["Al", "4i", 0.1748, 0, 0.2184], ["Al", "4i", 0.1942, 0, 0.7283], ["Al", "4i", 0.2599, 0, 0.544], ["Al", "4i", 0.263, 0, 0.9627], ["Al", "4i", 0.4147, 0, 0.7135], ["Al", "4i", 0.426, 0, 0.9202], ["Al", "4i", 0.434, 0, 0.3266], ["Al", "8j", 0.0072, 0.2342, 0.1689], ["Al", "8j", 0.1318, 0.2133, 0.3906], ["Al", "8j", 0.1376, 0.2186, 0.0223], ["Al", "8j", 0.1778, 0.2797, 0.8352], ["Al", "8j", 0.1853, 0.2827, 0.6111]]}}, "values": {"volume_Å3_per_atom": 14.33, "density_g_per_cm3": 3.91, "formation_energy_eV_per_atom": -0.144, "band_gap_eV": 0.0, "magnetic_order": "ferrimagnetic", "net_spin_moment_μB_per_formula_unit": 0.92, "largest_atomic_spin_moment_μB": 1.94}, "notes_on_the_results": {"notes": ["Relaxed Fe₄Al₁₃: space group C2/m, 51 atoms in the primitive cell, 14.33 Å³ per atom, 3.91 g/cm³", "Neighbours: Fe1 and Fe3 have 10 Al at 2.42 to 2.75 Å and 1 Fe at 2.86 to 2.93 Å. Fe2 has 10 Al at 2.42 to 2.71 Å. Fe4 has 11 Al at 2.47 to 2.86 Å. Fe5 has 9 Al at 2.37 to 2.60 Å. Al1 has 2 Fe at 2.44 Å (180° apart) and 10 Al (4 at 2.69, 4 at 2.78 and 2 at 3.15 Å) [distorted cuboctahedron]. Al2 has 4 Fe (2 at 2.48 and 2 at 2.49 Å) and 8 Al at 2.76 to 2.89 Å. Al3 has 3 Fe (1 at 2.44, 1 at 2.45 and 1 at 2.53 Å) and 7 Al at 2.56 to 2.89 Å. Al4 has 2 Fe at 2.37 Å (174° apart) and 11 Al at 2.89 to 3.15 Å. Al5 and Al8 have 4 Fe at 2.45 to 2.78 Å and 7 Al at 2.51 to 2.77 Å. Al6 and Al7 have 2 Fe at 2.42 to 2.55 Å and 10 Al at 2.67 to 2.98 Å. Al9 has 7 Al at 2.51 to 2.76 Å and 4 Fe (1 at 2.51, 2 at 2.60 and 1 at 2.63 Å). Al10 has 3 Fe (1 at 2.44, 1 at 2.52 and 1 at 2.61 Å) and 7 Al at 2.53 to 2.87 Å. Al11 has 3 Fe (1 at 2.42, 1 at 2.55 and 1 at 2.57 Å) and 9 Al at 2.67 to 3.07 Å. Al12, Al14 and Al15 have 3 Fe at 2.47 to 2.75 Å and 9 Al at 2.64 to 3.13 Å. Al13 has 3 Fe (1 at 2.44, 1 at 2.47 and 1 at 2.86 Å) and 9 Al at 2.64 to 3.07 Å.", "Formation energy: −0.144 eV per atom, from ferromagnetic bcc Fe (space group Im-3m) and fcc Al (space group Fm-3m).", "Magnetism: undecided, since a doubled cell would be over our limit of 80 atoms, and so no order that alternates from cell to cell was tried. The results here are for the lowest order that was found without doubling the cell, which is ferrimagnetic, with a net moment of 0.92 μB per formula unit (μ₀M = 0.044 T). That doubt is from r²SCAN's search. Spins are parallel out to 3.34 Å, and opposed in all of the Fe2–Fe4 pairs at 4.04 Å and in none of the Fe1–Fe3 pairs at 4.05 Å. The moments within atomic spheres, whose radii are about 0.4 of each atom's shortest bond and so grow with it, are Fe1 1.78, Fe2 −1.40, Fe3 1.78, Fe4 1.94, Fe5 −1.40, Al2 −0.06, Al4 0.07, Al5 0.03, Al6 −0.05, Al13 0.03 μB. This order is the lowest that a search in r²SCAN found from 20 collinear starts.", "A second start, with a U on the open shells, didn't converge in at least one of the states that were compared. So a lower state may have been missed, which can lie 0.2 eV per atom below this one. In a magnetic alloy or element, r²SCANh has several states of the d orbitals, and one of lower symmetry may lie below this one. In our tests in HSE06 one did in four of eight such metals, by 0.04 to 0.21 eV per atom.", "r²SCAN had relaxed the crystal to 14.09 Å³ per atom.", "Band gap (r²SCANh): none, so it is a metal."]}, "run_times": {"this_calculation": ["The learned potential PET-OMat, first guess at the structure, which DFT may not use (51 atoms): 12 s on 4 vCPUs (AMD EPYC).", "r²SCAN single point, 12 runs (51 atoms): from 13 s (9 k-points, spin-polarised) to 4.7 min (48 k-points, spin-polarised, light settings) on 16 vCPUs, summing to 15 min.", "r²SCAN relaxation, 3 runs (51 atoms): from 28 s (72 k-points, 5 steps) to 2.0 min (64 k-points, spin-polarised, 7 steps) on 16 vCPUs (AMD EPYC), summing to 4.2 min.", "r²SCAN single point, 2 runs (51 atoms, 64 k-points, spin-polarised, light settings): 4.6 to 7.7 min each on 32 vCPUs (AMD EPYC).", "r²SCAN single point, 12 runs (51 atoms, spin-polarised, light settings): from 2.5 min to 40 min (both of those: 64 k-points) on 16 vCPUs, summing to 2.5 h.", "r²SCANh single point, 3 runs (51 atoms, 9 k-points): from 4.6 min to 34 min (spin-polarised) on 16 vCPUs (AMD EPYC), summing to 62 min.", "r²SCANh single point, with its SCF unconverged, 4 runs (51 atoms, 9 k-points, spin-polarised): 3.8 to 5.8 min each on 16 vCPUs (AMD EPYC), summing to 20 min.", "r²SCANh relaxation (51 atoms, 9 k-points, spin-polarised, 5 steps): 2.0 h on 16 vCPUs (Intel Xeon).", "Together these used 105 vCPU-hours."]}}